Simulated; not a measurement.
{"formula": "CaTa2O(P4O13)(P2O7)", "space_group": "C2/m", "property": "relaxed structure and formation energy", "method": {"name": "r²SCAN", "program": "dft", "known_error": "On oxides and halides in our tests, it missed measured formation enthalpies by 0.07 eV per atom and volumes by 1% on average. Its competing phases and elements may have used any of our builds. Put on one zero, their energies agreed within 0.13 meV per atom in nine of ten, but about one magnetic run in fifty ended in another state."}, "notes": ["A learned potential took the relaxation's first steps, and DFT finished it. No distortion of lower symmetry was looked for, except any that an order of spins or orbitals brings, so the crystal may be unstable against one.", "The values with spin–orbit coupling rest on a further run, with no atom moved. All the others leave it out.", "The hull is built from a list of measured and predicted phases of these elements, in the same method. Most of those were relaxed by a learned potential and then loosely by DFT, which in a few left the potential's cell as it was.", "In our tests the cohesive energies of 22 transition metals missed by 0.4 eV per atom on average, and a compound carries its elements' errors in proportion.", "A label such as Ta1 counts that element's sites, in the structure's order.", "The formation energy is relative to fcc Ca, bcc Ta, black P (measured enthalpies usually start from red P or else from white P, which lies higher) and O₂ molecules.", "Our list of phases has no other structure of this formula, so none was compared.", "In a wide-gap oxide of Ti, V, Nb, Ta, Mo or W, the gap in r²SCAN is typically 0 to 15% below the measured edge of absorption, by our tests."], "structure": {"cell": {"a": 13.312, "b": 10.642, "c": 12.413, "beta": 96.08}, "sites": [["Ca", "4i", 0.2248, 0, 0.6334], ["Ta", "4g", 0, 0.2444, 0], ["Ta", "4i", 0.2867, 0, 0.3209], ["P", "4i", 0.1403, 0, 0.9088], ["P", "4i", 0.3434, 0, 0.043], ["P", "8j", 0.0597, 0.2644, 0.6027], ["P", "8j", 0.1108, 0.2399, 0.267], ["O", "4h", 0, 0.3321, 0.5], ["O", "4i", 0.1265, 0, 0.7896], ["O", "4i", 0.2595, 0, 0.9428], ["O", "4i", 0.2779, 0, 0.4601], ["O", "4i", 0.2974, 0, 0.1463], ["O", "8j", 0.0245, 0.1956, 0.3385], ["O", "8j", 0.0573, 0.2386, 0.1497], ["O", "8j", 0.0943, 0.3815, 0.9722], ["O", "8j", 0.0988, 0.1161, 0.9647], ["O", "8j", 0.1014, 0.3701, 0.6764], ["O", "8j", 0.1306, 0.1702, 0.5689], ["O", "8j", 0.1518, 0.364, 0.2991], ["O", "8j", 0.185, 0.1312, 0.2774]], "relaxed_in": "r²SCAN", "before_relaxation": {"source": "a guess, made by putting other elements into another crystal's structure, and relaxing or resizing it with learned potentials", "space_group": "C2/m", "cell": {"a": 13.346, "b": 10.674, "c": 12.429, "beta": 96.13}, "sites": [["Ca", "4i", 0.225, 0, 0.6347], ["Ta", "4g", 0, 0.2442, 0], ["Ta", "4i", 0.2862, 0, 0.3213], ["P", "4i", 0.1403, 0, 0.9096], ["P", "4i", 0.3437, 0, 0.0433], ["P", "8j", 0.0599, 0.2638, 0.6028], ["P", "8j", 0.1107, 0.2396, 0.2669], ["O", "4h", 0, 0.3308, 0.5], ["O", "4i", 0.1262, 0, 0.7904], ["O", "4i", 0.2595, 0, 0.9433], ["O", "4i", 0.2767, 0, 0.4603], ["O", "4i", 0.2983, 0, 0.1467], ["O", "8j", 0.024, 0.1956, 0.3377], ["O", "8j", 0.0573, 0.2388, 0.1495], ["O", "8j", 0.0941, 0.3818, 0.9723], ["O", "8j", 0.0986, 0.1158, 0.9651], ["O", "8j", 0.1021, 0.3699, 0.6755], ["O", "8j", 0.1302, 0.1692, 0.5696], ["O", "8j", 0.1516, 0.3633, 0.2991], ["O", "8j", 0.1845, 0.1309, 0.2772]]}}, "values": {"formation_energy_eV_per_atom": -2.638, "energy_above_hull_meV_per_atom": 0, "cohesive_energy_eV_per_atom": 5.9, "band_gap_eV": 3.72, "gap_is_direct": true, "least_direct_gap_eV": 3.72, "density_g_per_cm3": 3.51, "volume_Å3_per_atom": 14.57, "magnetic_order": "none", "formation_energy_with_spin_orbit_eV_per_atom": -2.637, "band_gap_with_spin_orbit_eV": 3.68, "least_direct_gap_with_spin_orbit_eV": 3.68, "dimensions_of_bonding": 3, "is_polar": false, "nearest_neighbours_Å": {"P–O": 1.47, "Ta–O": 1.74, "Ca–O": 2.28}, "neighbours": {"Ca": "6 O at 2.28 to 2.45 Å [CaO₆ octahedron, angles 79 to 104°]", "Ta1": "6 O (2 at 1.93 and 4 at 1.98 Å) [TaO₆ octahedron, angles 85 to 93°]", "Ta2": "6 O (1 at 1.74 and 5 at 1.98 to 2.19 Å) [TaO₆ octahedron, uneven bonds, angles 81 to 99°]", "P1, P2, P3 and P4": "4 O at 1.47 to 1.60 Å", "O1, O3 and O6": "2 P at 1.58 to 1.60 Å (126 to 144° apart)", "O2, O11 and O12": "1 P at 1.47 Å and 1 Ca at 2.28 to 2.45 Å", "O4": "1 Ta at 1.74 Å and 1 Ca at 2.33 Å", "O5, O8, O9, O10 and O13": "1 P at 1.48 to 1.55 Å and 1 Ta at 1.98 to 2.19 Å (P–O–Ta 137 to 172°)", "O7": "1 P at 1.55 Å and 1 Ta at 1.93 Å (P–O–Ta 175°)"}, "lowest_mixture_of_other_formulas": [{"formula": "CaP4O11", "space_group": "P2_1/c", "share_of_atoms": 0.533, "formation_energy_eV_per_atom": -2.48, "structure_is_from": "the Materials Project"}, {"formula": "TaO(PO4)", "space_group": "Pnma", "share_of_atoms": 0.467, "formation_energy_eV_per_atom": -2.812, "structure_is_from": "the Materials Project"}], "energy_above_that_mixture_meV_per_atom": -3}, "notes_on_the_results": {"notes": ["Through its 6 O, Ca shares corners with 1 Ta and 5 P. Through its 6 O, Ta1 shares corners with 6 P. Through its 6 O, Ta2 shares corners with 1 Ca and 5 P. Through their 4 O, P1 and P4 each share corners with 1 Ca, 2 Ta and 1 P (P–O–P 135 to 144°). Through its 4 O, P2 shares corners with 3 Ta and 1 P (P–O–P 144°). Through its 4 O, P3 shares corners with 1 Ca, 1 Ta and 2 P (P–O–P 126 to 135°).", "The relaxed crystal is itself among the listed phases, one built by analogy with a form of CaNb₂P₆O₂₁.", "No moments survive from a start with parallel spins.", "The band gap is direct, at the zone-boundary point k = (0, 0, 0.5). Here k is in the reciprocal axes of the conventional cell."]}, "run_times": {"relaxation_and_ground_state": ["The learned potential PET-MAD, first guess at the structure, which DFT may not use (60 atoms): 20 s on 4 vCPUs (AMD EPYC).", "r²SCAN single point, 3 runs (60 atoms): from 8 s (9 k-points) to 24 s (16 k-points, spin-polarised) on 16 vCPUs (AMD EPYC), summing to 54 s.", "r²SCAN relaxation (60 atoms, 16 k-points, 8 steps): 27 s on 16 vCPUs (AMD EPYC).", "r²SCAN single point with band energies, 2 runs (60 atoms, 16 k-points): 20 s (bands at 17 k-points) and 35 s (bands at 51 k-points) on 16 vCPUs (AMD EPYC).", "r²SCAN+SOC single point with band energies (60 atoms, 9 k-points, bands at 10 k-points): 37 s on 16 vCPUs (AMD EPYC).", "Together these used 47 vCPU-minutes."]}}